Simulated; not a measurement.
{"formula": "CaReO4", "space_group": "Pbcn", "property": "effective masses", "method": {"name": "r²SCAN without spin–orbit coupling or phonons, as the bare bands' conductivity masses, averaged over each edge's carriers at 300 K", "program": "The DFT code and BoltzTraP2 26.3.1", "known_error": "We have no test on magnets or on bands as narrow as its holes', whose masses depend strongly on the functional, and whose real carriers often hop as small polarons."}, "notes": ["A carrier's mass is the harmonic mean over directions.", "The distance to the next band is the least at one k-point, among the states within 0.1 eV of the edge.", "A density-of-states mass is that of one band with both spins which would hold as many carriers.", "Spin–orbit coupling on its heavy atoms can change the masses markedly.", "The moments are held in their order, which a real crystal may have lost at 300 K. Another order, even of nearly the same energy, can halve or double a heavy mass.", "Values are capped at 50 mₑ. A heavier mass is only rough, and the interpolation's noise can make it far too light.", "Coordinates of k are in the reciprocal axes of the conventional cell.", "The remaining notes are on the crystal's structure and ground state.", "The magnetic orders were compared without spin–orbit coupling, which is strong on Re, and can change which is lowest.", "r²SCAN can choose the wrong magnetic order, or give one to a crystal that really has none."], "caution": "Some of these results are doubtful; see the notes after them.", "values": {"electron_mass_mₑ": 2.9, "electron_masses_by_direction_mₑ": {"along a": 2.4, "along b": 2.9, "along c": 3.8}, "electron_density_of_states_mass_mₑ": 2.5, "effective_density_of_conduction_states_at_300_K_per_cm3": 1e+20, "conduction_bottom_at": "near k = (0, 0, 0.25)", "distance_to_the_next_conduction_band_of_its_spin_eV": 0.0, "distance_to_the_conduction_bottom_of_the_other_spin_eV": 0.22, "hole_mass_mₑ": 3.8, "hole_masses_by_direction_mₑ": {"along c": 1.9, "along a": 3.9, "along b": "over 50"}, "hole_density_of_states_mass_mₑ": 5.5, "effective_density_of_valence_states_at_300_K_per_cm3": 3.3e+20, "valence_top_at": "near k = (0.1, 0.02, 0.45)", "distance_to_the_next_valence_band_of_its_spin_eV": 0.0, "distance_to_the_valence_top_of_the_other_spin_eV": 2.99}, "structure": {"cell": {"a": 5.233, "b": 12.43, "c": 4.997}, "sites": [["Ca", "4c", 0, 0.1548, 0.25], ["Re", "4c", 0, 0.4166, 0.25], ["O", "8d", 0.2093, 0.4586, 0.5278], ["O", "8d", 0.2025, 0.3171, 0.0937]], "relaxed_in": "r²SCAN", "starting_structure": "a calculated one from the Alexandria database"}, "ground_state": {"method": "r²SCAN", "program": "dft", "energy_above_hull_meV_per_atom": 0, "magnetic_order": "ferromagnetic", "kind_of_order_is_decided_in_this_method": false}, "notes_on_the_results": {"notes": ["Holes, whose edge lies at a point near k = (0.1, 0.02, 0.45): 1.91 mₑ along c, 3.90 along a and 88 along b, with a harmonic mean of 3.79. Their density-of-states mass, that of one band with both spins which would hold as many carriers as all their valleys do, is 5.52 mₑ. At the edge's own wavevector, the next band of its spin lies 0.03 eV lower. Among the states within 0.1 eV of the edge, that vertical distance falls to zero. The other spin's edge lies about 2.99 eV lower.", "HSE06 puts the conduction bottom at Γ, so the electrons' masses may differ from these.", "The gap of these bands, 0.36 eV, is well under HSE06's, 1.56, but HSE06 can overstate the gaps of such compounds, so either may be the nearer.", "The real crystal may be a metal, without these band edges.", "The remaining notes are on the crystal's structure and ground state.", "The magnetic order is undecided, since the lowest states are too close to rank with confidence.", "The gap depends on the order: in r²SCAN and on the same k-points, another state, with opposed spins and no net moment, has a gap that is 0.23 eV wider.", "Without a U, the gap in r²SCAN of a compound with moments on an open d shell can be several times too narrow."]}, "run_times": {"this_property": ["r²SCAN single point with band energies, 7 runs (24 atoms, 144 k-points, spin-polarised): from 17 s (bands at 14 k-points) to 1.8 min (bands at 320 k-points) on 16 vCPUs, summing to 5.2 min.", "BoltzTraP2, band interpolation and Boltzmann transport (24 atoms, 11 bands, 482 irreducible k-points): 16 s on 4 vCPUs (AMD EPYC).", "Together these used 85 vCPU-minutes."]}}